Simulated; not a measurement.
{"material": "amorphous Fe₆₂B₁₆Co₁₂Si₁₀", "nominal_atomic_percent": {"B": 16.0, "Co": 12.0, "Fe": 62.0, "Si": 10.0}, "how_its_cells_were_made": "The learned potential PET-OMat-S 1.0 cooled 4 melts of about 100 atoms (starting temperature 2700 to 2800 K) at 73 to 77 K/ps, with its pressure corrected to DFT's, to 45% of their starting temperature, and then to 300 K in a few ps. VASP, in r²SCAN at one k-point, with collinear spin from a ferromagnetic start, then relaxed each glass's atoms and volume at 0 K. So fast a quench leaves more disorder than a real glass has, and the composition may really crystallise or unmix.", "cell": "Number 1 of 4. One cell's values scatter about the glass's.", "atoms_in_the_cell": {"B": 16, "Co": 12, "Fe": 62, "Si": 10}, "structure": {"method": "A learned potential's quench, relaxed in r²SCAN by VASP.", "cubic_cell_side_angstrom": 10.236, "positions_angstrom": {"B": [[8.8, 2.09, 3.04], [8.4, 0.98, 6.56], [0.05, 8.61, 6.0], [1.21, 0.47, 8.28], [9.3, 5.2, 2.98], [1.03, 9.87, 0.86], [1.04, 3.64, 7.44], [8.08, 3.71, 7.68], [9.41, 8.26, 8.74], [2.7, 7.22, 6.42], [3.16, 4.25, 5.4], [0.21, 2.75, 0.67], [4.51, 7.67, 1.8], [5.46, 2.17, 4.82], [8.48, 9.81, 9.0], [2.07, 0.47, 10.0]], "Co": [[7.87, 5.9, 4.42], [1.16, 8.91, 9.27], [0.6, 9.83, 4.47], [4.32, 0.62, 0.7], [3.18, 10.21, 4.86], [7.36, 6.29, 0.49], [4.3, 1.61, 3.04], [5.91, 6.43, 2.56], [9.75, 9.92, 7.45], [9.17, 9.1, 0.64], [2.52, 3.81, 3.3], [7.17, 0.22, 0.14]], "Fe": [[1.55, 7.64, 4.89], [8.4, 7.57, 6.73], [3.49, 2.32, 5.14], [3.83, 2.71, 9.52], [0.49, 8.52, 2.4], [6.49, 8.5, 1.39], [9.55, 1.49, 4.8], [1.99, 1.89, 1.32], [4.73, 9.17, 3.11], [1.9, 5.41, 6.58], [0.29, 5.59, 4.58], [9.64, 4.92, 6.72], [9.5, 4.79, 0.89], [4.91, 7.15, 10.16], [6.02, 2.52, 1.06], [5.42, 4.77, 0.58], [1.09, 3.47, 5.29], [7.45, 4.44, 2.25], [10.01, 0.9, 9.82], [8.67, 3.72, 4.6], [3.32, 0.48, 8.44], [5.27, 3.99, 5.66], [7.1, 5.24, 6.62], [6.86, 8.21, 4.13], [3.14, 3.4, 7.29], [8.34, 9.86, 2.94], [8.59, 7.06, 2.24], [8.42, 2.25, 1.04], [10.08, 6.97, 0.09], [0.03, 0.87, 2.22], [9.4, 7.73, 4.36], [1.54, 2.39, 9.02], [9.7, 2.42, 7.0], [5.1, 4.2, 3.26], [8.69, 5.93, 8.66], [7.45, 4.02, 9.79], [5.93, 7.7, 7.13], [6.97, 9.98, 7.45], [0.99, 5.27, 8.81], [3.48, 5.81, 1.71], [2.46, 10.09, 2.51], [9.69, 3.5, 9.09], [4.96, 1.62, 6.9], [5.98, 0.19, 4.83], [0.16, 3.4, 2.76], [3.29, 5.89, 4.3], [1.58, 1.37, 6.39], [6.92, 2.34, 3.45], [7.17, 2.5, 6.09], [2.0, 9.23, 6.77], [1.72, 4.28, 0.66], [7.36, 8.05, 9.2], [3.16, 8.82, 0.6], [5.71, 3.64, 8.13], [0.53, 7.25, 7.45], [7.96, 1.75, 8.54], [4.33, 5.79, 6.91], [4.18, 8.01, 5.17], [3.56, 5.1, 9.13], [1.03, 6.09, 2.36], [3.42, 7.72, 8.25], [5.23, 9.28, 9.17]], "Si": [[5.67, 6.25, 4.95], [5.69, 1.4, 9.13], [3.82, 3.31, 1.48], [6.19, 0.49, 2.25], [8.4, 9.6, 5.36], [6.13, 5.88, 8.71], [2.78, 7.79, 2.95], [4.52, 9.58, 6.8], [2.17, 6.76, 10.2], [1.64, 1.64, 3.82]]}}, "density": {"method": "The volume that VASP's r²SCAN gave after the learned potential's quench.", "known_error": "Against 31 measured amorphous metals it was 3% high on average, and its root-mean-square error in a change was 9%.", "g_per_cm3": 7.16}}